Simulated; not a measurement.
{"pair": "Cu–Hg", "atomic_numbers": [29, 80], "series": ["Short-range repulsion between Cu and another atom", "Short-range repulsion between Hg and another atom"], "about": "The energy of two neutral atoms as they're pushed together, over that of the separate atoms in the same method. It sets how an ion scatters and slows in plasma etching, sputtering and implantation. Each value is that of the lowest electronic state found with the nuclei at rest. A real collision can be too fast to stay in that state, and can eject electrons, and in a solid the neighbours change the last few eV.", "method": "All-electron calculations in PySCF, spin-unrestricted, with scalar relativity (spin-free X2C), Gaussian nuclei, density fitting and no spin–orbit coupling. The basis is Dyall's uncontracted all-electron triple-zeta one, to which we added even-tempered diffuse functions, and d and f functions in its gaps. It has no counterpoise correction. Of the functionals, r²SCAN is the main one, and only ωB97M-V has a term for dispersion.", "search": "At each distance r²SCAN searched the spins and the numbers of filled σ, π, δ and φ orbitals, in the like double-zeta basis, with real orbitals and the symmetry C2v. It moved one electron at a time, tried the neighbouring distances' configurations and orbitals, and tried opposite spins on the two atoms. The other methods ranked up to twelve of its configurations within 2 eV of its lowest, in that basis. Its own lowest few and each of theirs were then run in the triple-zeta basis, where each method gives its lowest. They all start from r²SCAN's orbitals, so they can miss a state that it puts higher or lacks, as where Hartree–Fock would part the two spins further, or slide into another of the same symmetry. No solution's stability was tested, so one may be a saddle point, and too high. For each free atom, up to eight within 2 eV were run in every method. A d-block atom was also run from every high-spin filling of its s and d orbitals, and of their hybrids. Under about 100 eV, Hartree–Fock then made a like search of its own for the pair, and gives the lower of its two results. MP2 and CCSD(T) weren't run on that search's states.", "correlated_methods": "CCSD(T) is unrestricted MP2 in the triple-zeta basis, plus the difference between CCSD(T) and MP2 in the double-zeta one, without its highest empty orbitals. For the pair it's the lowest over the configurations that are lowest in r²SCAN, ωB97M-V or MP2. A run with an amplitude over 0.6 has broken down, and isn't counted, for the pair or for an atom. CCSD(T) also needs the same Hartree–Fock determinant in both bases. So under 100 eV it isn't given where a jump in the difference between their MP2 correlation energies suggests otherwise, as at about 0.2% of points. MP2 and CCSD(T) correlate the outer 23 of the 109 electrons, and are given only at distances where a gap still lies between those and the rest. In MP2 tests of four heavy pairs that freeze shallow shells, that raised the repulsion by up to 4% at 20 to 110 eV, and by up to 16% at a few eV.", "formulas": "ZBL, Kr–C and Molière aren't calculations of this pair. They're the general screened Coulomb formulas that simulators of sputtering and implantation use, with the last two on Firsov's screening length, as in SDTrimSP's manual (Mutzke et al., report IPP 2019-02).", "numerical_checks": "A sample of 89 pairs was searched again, about twice as widely. Atoms with open d shells are the hardest to search, and there is one such atom in 39 of those pairs, and two in 14. Of the sample's 1845 distances, the second search was over 0.05 eV lower at 5 (at worst by 0.08 eV, for Mg–La at 2.2 Å, or 4% of its energy of 2.11 eV), and the first at 4 (at worst by 0.12 eV, for Br–Zr at 2 Å, or 7.1% of its energy of -1.67 eV). At 24 test geometries of 12 pairs, a much finer grid, exact integrals on the same density, and dropping fewer nearly dependent functions each moved r²SCAN's repulsion by at most 0.004 eV, and at most 0.7%.", "lab_check": "This sort of pair hasn't been checked against measurements, which we have only for pairs of noble gases. Pairs of noble gases missed our check against 26 curves of 14 pairs, which were fitted to the scattering of fast beams between 1954 and 1974, and mostly come from one review (Leonas, Sov. Phys. Usp. 15, 266 (1973)). At the middles of those curves, from 0.4 to 78 eV, r²SCAN's closest approach is off by a mean 5.4% (the mark was 5%, the signed mean is +3.7% and the worst 13%), CCSD(T)'s by 5.4% and the ZBL formula's by 9.7%. In its changes between pairs, of a mean 0.61 Å, r²SCAN is off by 21% (the mark was a third), with the right sign in 219 of the 222 over 0.1 Å.", "free_atoms_in_r²SCAN": {"Cu": {"spin": 1, "highest_filled_level_eV": -4.91}, "Hg": {"spin": 0, "highest_filled_level_eV": -7.01}}, "energies_eV": [{"distance_Å": 0.35, "r²SCAN": 8123.1, "LDA": 8105.9, "PBE0": 8117.8, "ωB97M-V": 8122.1, "Hartree–Fock": 8121.7, "ZBL": 8922.7, "Kr–C": 8091.7, "Molière": 9169.6}, {"distance_Å": 0.4, "r²SCAN": 5543.7, "LDA": 5530.3, "PBE0": 5540.0, "ωB97M-V": 5543.5, "Hartree–Fock": 5542.5, "ZBL": 6154.8, "Kr–C": 5534.4, "Molière": 6559.4}, {"distance_Å": 0.45, "r²SCAN": 3914.5, "LDA": 3903.0, "PBE0": 3911.6, "ωB97M-V": 3914.4, "Hartree–Fock": 3914.2, "ZBL": 4365.4, "Kr–C": 3887.1, "Molière": 4792.4}, {"distance_Å": 0.5, "r²SCAN": 2818.2, "LDA": 2808.6, "PBE0": 2816.2, "ωB97M-V": 2818.7, "Hartree–Fock": 2819.4, "ZBL": 3166.8, "Kr–C": 2790.9, "Molière": 3556.1}, {"distance_Å": 0.6, "r²SCAN": 1485.9, "LDA": 1479.6, "PBE0": 1484.8, "ωB97M-V": 1486.6, "Hartree–Fock": 1485.8, "ZBL": 1756.5, "Kr–C": 1516.2, "Molière": 2023.6}, {"distance_Å": 0.7, "r²SCAN": 820.9, "LDA": 816.6, "PBE0": 820.4, "ωB97M-V": 821.6, "Hartree–Fock": 820.7, "ZBL": 1026.9, "Kr–C": 868.6, "Molière": 1187.4}, {"distance_Å": 0.8, "r²SCAN": 481.5, "LDA": 478.3, "PBE0": 481.5, "ωB97M-V": 482.2, "Hartree–Fock": 482.3, "MP2": 483.4, "CCSD(T)": 482.9, "ZBL": 624.4, "Kr–C": 517.1, "Molière": 711.8}, {"distance_Å": 0.9, "r²SCAN": 295.7, "LDA": 292.9, "PBE0": 295.9, "ωB97M-V": 296.4, "Hartree–Fock": 297.1, "MP2": 297.2, "CCSD(T)": 297.0, "ZBL": 391.6, "Kr–C": 316.5, "Molière": 433.6}, {"distance_Å": 1.0, "r²SCAN": 186.5, "LDA": 184.2, "PBE0": 187.0, "ωB97M-V": 187.4, "Hartree–Fock": 188.3, "MP2": 187.9, "CCSD(T)": 188.0, "ZBL": 252.0, "Kr–C": 197.8, "Molière": 267.5}, {"distance_Å": 1.1, "r²SCAN": 119.3, "LDA": 117.3, "PBE0": 120.1, "ωB97M-V": 120.4, "Hartree–Fock": 122.1, "MP2": 120.7, "CCSD(T)": 120.8, "ZBL": 165.9, "Kr–C": 125.5, "Molière": 166.7}, {"distance_Å": 1.2, "r²SCAN": 76.62, "LDA": 74.94, "PBE0": 77.44, "ωB97M-V": 77.83, "Hartree–Fock": 80.36, "MP2": 77.05, "CCSD(T)": 77.84, "ZBL": 111.4, "Kr–C": 80.54, "Molière": 104.7}, {"distance_Å": 1.3, "r²SCAN": 49.01, "LDA": 47.61, "PBE0": 49.74, "ωB97M-V": 50.11, "Hartree–Fock": 52.2, "MP2": 49.3, "CCSD(T)": 49.89, "ZBL": 76.25, "Kr–C": 52.18, "Molière": 66.24}, {"distance_Å": 1.4, "r²SCAN": 31.08, "LDA": 29.93, "PBE0": 31.79, "ωB97M-V": 32.11, "Hartree–Fock": 33.91, "MP2": 31.36, "CCSD(T)": 31.84, "ZBL": 53.05, "Kr–C": 34.06, "Molière": 42.16}, {"distance_Å": 1.5, "r²SCAN": 19.53, "LDA": 18.56, "PBE0": 20.2, "ωB97M-V": 20.47, "Hartree–Fock": 22.13, "MP2": 19.81, "CCSD(T)": 20.22, "ZBL": 37.47, "Kr–C": 22.36, "Molière": 26.97}, {"distance_Å": 1.6, "r²SCAN": 12.06, "LDA": 11.24, "PBE0": 12.7, "ωB97M-V": 12.92, "Hartree–Fock": 14.48, "MP2": 12.34, "CCSD(T)": 12.71, "ZBL": 26.84, "Kr–C": 14.76, "Molière": 17.33}, {"distance_Å": 1.8, "r²SCAN": 4.148, "LDA": 3.53, "PBE0": 4.694, "ωB97M-V": 4.834, "Hartree–Fock": 6.256, "MP2": 4.439, "CCSD(T)": 4.723, "ZBL": 14.27, "Kr–C": 6.506, "Molière": 7.236}, {"distance_Å": 2.0, "r²SCAN": 0.952, "LDA": 0.474, "PBE0": 1.401, "ωB97M-V": 1.48, "Hartree–Fock": 2.745, "MP2": 1.247, "CCSD(T)": 1.449, "ZBL": 7.887, "Kr–C": 2.906, "Molière": 3.059}, {"distance_Å": 2.2, "r²SCAN": -0.23, "LDA": -0.608, "PBE0": 0.125, "ωB97M-V": 0.163, "Hartree–Fock": 1.259, "MP2": 0.062, "CCSD(T)": 0.19, "ZBL": 4.492, "Kr–C": 1.312, "Molière": 1.306}, {"distance_Å": 2.4, "r²SCAN": -0.572, "LDA": -0.875, "PBE0": -0.3, "ωB97M-V": -0.286, "Hartree–Fock": 0.647, "MP2": -0.296, "CCSD(T)": -0.225, "ZBL": 2.618, "Kr–C": 0.597, "Molière": 0.563}], "closest_approach": {"about": "The turning point of a head-on collision with that energy in the centre-of-mass frame, by interpolating each method's energies.", "values": [{"energy_eV": 1, "distance_Å": {"r²SCAN": 1.995, "LDA": 1.947, "PBE0": 2.044, "ωB97M-V": 2.052, "Hartree–Fock": 2.266, "MP2": 2.028, "CCSD(T)": 2.051, "ZBL": 2.772, "Kr–C": 2.269, "Molière": 2.263}, "formulas'_errors_in_%_of_r²SCAN's_distance": {"ZBL": 38.9, "Kr–C": 13.7, "Molière": 13.5}, "of_the_methods_but_Hartree–Fock": {"spread_in_%_of_r²SCAN's_distance": 5.3, "against_ZBL": "all stop the atoms closer together"}}, {"energy_eV": 3, "distance_Å": {"r²SCAN": 1.852, "LDA": 1.824, "PBE0": 1.88, "ωB97M-V": 1.887, "Hartree–Fock": 1.978, "MP2": 1.868, "CCSD(T)": 1.883, "ZBL": 2.349, "Kr–C": 1.992, "Molière": 2.005}, "formulas'_errors_in_%_of_r²SCAN's_distance": {"ZBL": 26.8, "Kr–C": 7.5, "Molière": 8.2}, "of_the_methods_but_Hartree–Fock": {"spread_in_%_of_r²SCAN's_distance": 3.4, "against_ZBL": "all stop the atoms closer together"}}, {"energy_eV": 10, "distance_Å": {"r²SCAN": 1.637, "LDA": 1.622, "PBE0": 1.65, "ωB97M-V": 1.654, "Hartree–Fock": 1.688, "MP2": 1.643, "CCSD(T)": 1.65, "ZBL": 1.919, "Kr–C": 1.695, "Molière": 1.726}, "formulas'_errors_in_%_of_r²SCAN's_distance": {"ZBL": 17.2, "Kr–C": 3.5, "Molière": 5.4}, "of_the_methods_but_Hartree–Fock": {"spread_in_%_of_r²SCAN's_distance": 1.9, "against_ZBL": "all stop the atoms closer together"}}, {"energy_eV": 30, "distance_Å": {"r²SCAN": 1.408, "LDA": 1.399, "PBE0": 1.413, "ωB97M-V": 1.415, "Hartree–Fock": 1.429, "MP2": 1.41, "CCSD(T)": 1.413, "ZBL": 1.566, "Kr–C": 1.43, "Molière": 1.476}, "formulas'_errors_in_%_of_r²SCAN's_distance": {"ZBL": 11.3, "Kr–C": 1.6, "Molière": 4.9}, "of_the_methods_but_Hartree–Fock": {"spread_in_%_of_r²SCAN's_distance": 1.1, "against_ZBL": "all stop the atoms closer together"}}, {"energy_eV": 100, "distance_Å": {"r²SCAN": 1.14, "LDA": 1.136, "PBE0": 1.142, "ωB97M-V": 1.143, "Hartree–Fock": 1.148, "MP2": 1.142, "CCSD(T)": 1.143, "ZBL": 1.228, "Kr–C": 1.151, "Molière": 1.21}, "formulas'_errors_in_%_of_r²SCAN's_distance": {"ZBL": 7.7, "Kr–C": 1.0, "Molière": 6.2}, "of_the_methods_but_Hartree–Fock": {"spread_in_%_of_r²SCAN's_distance": 0.7, "against_ZBL": "all stop the atoms closer together"}}, {"energy_eV": 300, "distance_Å": {"r²SCAN": 0.897, "LDA": 0.895, "PBE0": 0.897, "ωB97M-V": 0.897, "Hartree–Fock": 0.898, "MP2": 0.898, "CCSD(T)": 0.898, "ZBL": 0.96, "Kr–C": 0.911, "Molière": 0.976}, "formulas'_errors_in_%_of_r²SCAN's_distance": {"ZBL": 7.0, "Kr–C": 1.6, "Molière": 8.8}, "of_the_methods_but_Hartree–Fock": {"spread_in_%_of_r²SCAN's_distance": 0.3, "against_ZBL": "all stop the atoms closer together"}}, {"energy_eV": 1000, "distance_Å": {"r²SCAN": 0.666, "LDA": 0.665, "PBE0": 0.666, "ωB97M-V": 0.666, "Hartree–Fock": 0.666, "ZBL": 0.705, "Kr–C": 0.674, "Molière": 0.733}, "formulas'_errors_in_%_of_r²SCAN's_distance": {"ZBL": 5.9, "Kr–C": 1.3, "Molière": 10.1}, "of_the_methods_but_Hartree–Fock": {"spread_in_%_of_r²SCAN's_distance": 0.1, "against_ZBL": "all stop the atoms closer together"}}, {"energy_eV": 3000, "distance_Å": {"r²SCAN": 0.4905, "LDA": 0.4899, "PBE0": 0.4903, "ωB97M-V": 0.4905, "Hartree–Fock": 0.4905, "ZBL": 0.509, "Kr–C": 0.4888, "Molière": 0.529}, "formulas'_errors_in_%_of_r²SCAN's_distance": {"ZBL": 3.7, "Kr–C": -0.3, "Molière": 8.0}, "of_the_methods_but_Hartree–Fock": {"spread_in_%_of_r²SCAN's_distance": 0.1, "against_ZBL": "all stop the atoms closer together"}}]}, "momentum_transfer_cross_section": {"about": "The classical scattering integral of 1 − cos θ over the impact area, at that energy in the centre-of-mass frame, by our own quadrature. A calculated curve counts only where it's positive, so the pair's attraction is left out. The nuclear stopping is the energy that the moving atom loses to one at rest, integrated over the impact area, and so is that area times half its loss in a head-on collision. It's for the elements' mean masses, and leaves out electronic stopping.", "values": [{"energy_eV": 100, "area_Å²": {"r²SCAN": 4.68, "LDA": 4.64, "PBE0": 4.7, "ωB97M-V": 4.7, "MP2": 4.69, "CCSD(T)": 4.7, "ZBL": 5.47, "Kr–C": 4.75, "Molière": 5.18}, "formulas'_errors_in_%_of_r²SCAN's_area": {"ZBL": 16.9, "Kr–C": 1.4, "Molière": 10.6}, "nuclear_stopping": {"Cu on Hg": {"energy_in_the_laboratory_eV": 132, "eV_Å²": {"r²SCAN": 225.0, "ZBL": 263.0}}, "Hg on Cu": {"energy_in_the_laboratory_eV": 416, "eV_Å²": {"r²SCAN": 711.0, "ZBL": 831.0}}}}, {"energy_eV": 300, "area_Å²": {"r²SCAN": 2.99, "LDA": 2.98, "PBE0": 2.99, "ωB97M-V": 3.0, "MP2": 3.0, "CCSD(T)": 3.0, "ZBL": 3.41, "Kr–C": 3.06, "Molière": 3.46}, "formulas'_errors_in_%_of_r²SCAN's_area": {"ZBL": 14.0, "Kr–C": 2.2, "Molière": 15.6}, "nuclear_stopping": {"Cu on Hg": {"energy_in_the_laboratory_eV": 395, "eV_Å²": {"r²SCAN": 432.0, "ZBL": 492.0}}, "Hg on Cu": {"energy_in_the_laboratory_eV": 1247, "eV_Å²": {"r²SCAN": 1360.0, "ZBL": 1550.0}}}}, {"energy_eV": 1000, "area_Å²": {"r²SCAN": 1.68, "LDA": 1.68, "PBE0": 1.68, "ωB97M-V": 1.68, "ZBL": 1.9, "Kr–C": 1.73, "Molière": 2.04}, "formulas'_errors_in_%_of_r²SCAN's_area": {"ZBL": 13.2, "Kr–C": 3.2, "Molière": 21.1}, "nuclear_stopping": {"Cu on Hg": {"energy_in_the_laboratory_eV": 1317, "eV_Å²": {"r²SCAN": 809.0, "ZBL": 915.0}}, "Hg on Cu": {"energy_in_the_laboratory_eV": 4157, "eV_Å²": {"r²SCAN": 2550.0, "ZBL": 2890.0}}}}, {"energy_eV": 3000, "area_Å²": {"r²SCAN": 0.941, "LDA": 0.939, "PBE0": 0.94, "ωB97M-V": 0.941, "ZBL": 1.03, "Kr–C": 0.947, "Molière": 1.12}, "formulas'_errors_in_%_of_r²SCAN's_area": {"ZBL": 9.4, "Kr–C": 0.7, "Molière": 19.4}, "nuclear_stopping": {"Cu on Hg": {"energy_in_the_laboratory_eV": 3950, "eV_Å²": {"r²SCAN": 1360.0, "ZBL": 1490.0}}, "Hg on Cu": {"energy_in_the_laboratory_eV": 12470, "eV_Å²": {"r²SCAN": 4290.0, "ZBL": 4690.0}}}}]}, "electronic_states": {"about": "In r²SCAN. The screening is the energy as a share of the bare nuclei's repulsion. The spin is the excess of electrons with one spin over those with the other, or 2S. Where S² is well over S(S + 1), the determinant mixes several spin states, and its spin needn't be the true ground state's. Other methods' spins are given where their lowest configuration's differs. A dipole is positive if the second atom's end is. The next configuration's energy is over the lowest's, and is given only where one that was run lies within 1 eV. It has to differ in its numbers of σ, π, δ or φ electrons, or of doubly filled orbitals.", "values": [{"distance_Å": 0.35, "screening": 0.0851, "electrons": "39 σ, 46 π, 20 δ, 4 φ", "spin": 3, "S²": 3.76, "highest_filled_level_eV": -3.64, "dipole_D": -1.87, "starts_tried": 14}, {"distance_Å": 0.4, "screening": 0.0664, "electrons": "39 σ, 46 π, 20 δ, 4 φ", "spin": 3, "S²": 3.75, "highest_filled_level_eV": -3.66, "dipole_D": -2.84, "next_configuration_eV": 0.85, "starts_tried": 15}, {"distance_Å": 0.45, "screening": 0.0527, "electrons": "40 σ, 45 π, 20 δ, 4 φ", "spin": 1, "S²": 0.77, "highest_filled_level_eV": -3.71, "dipole_D": -1.38, "spin_in_other_methods": {"Hartree–Fock": 3}, "next_configuration_eV": 0.05, "starts_tried": 15}, {"distance_Å": 0.5, "screening": 0.0422, "electrons": "40 σ, 45 π, 20 δ, 4 φ", "spin": 1, "S²": 0.76, "highest_filled_level_eV": -3.32, "dipole_D": -1.73, "starts_tried": 8}, {"distance_Å": 0.6, "screening": 0.0267, "electrons": "40 σ, 45 π, 20 δ, 4 φ", "spin": 1, "S²": 0.76, "highest_filled_level_eV": -3.33, "dipole_D": -0.89, "starts_tried": 7}, {"distance_Å": 0.7, "screening": 0.0172, "electrons": "40 σ, 45 π, 20 δ, 4 φ", "spin": 1, "S²": 0.76, "highest_filled_level_eV": -3.95, "dipole_D": 0.01, "starts_tried": 9}, {"distance_Å": 0.8, "screening": 0.0115, "electrons": "40 σ, 45 π, 20 δ, 4 φ", "spin": 1, "S²": 0.76, "highest_filled_level_eV": -4.63, "dipole_D": 0.86, "next_configuration_eV": 0.91, "starts_tried": 9}, {"distance_Å": 0.9, "screening": 0.00797, "electrons": "40 σ, 45 π, 20 δ, 4 φ", "spin": 1, "S²": 0.76, "highest_filled_level_eV": -5.09, "dipole_D": 1.5, "spin_in_other_methods": {"Hartree–Fock": 3}, "next_configuration_eV": 0.18, "starts_tried": 10}, {"distance_Å": 1.0, "screening": 0.00558, "electrons": "39 σ, 46 π, 20 δ, 4 φ", "spin": 3, "S²": 3.76, "highest_filled_level_eV": -5.24, "dipole_D": -0.31, "spin_in_other_methods": {"LDA": 1, "ωB97M-V": 1}, "next_configuration_eV": 0.02, "starts_tried": 13}, {"distance_Å": 1.1, "screening": 0.00393, "electrons": "40 σ, 45 π, 20 δ, 4 φ", "spin": 1, "S²": 0.76, "highest_filled_level_eV": -4.48, "dipole_D": 1.07, "spin_in_other_methods": {"Hartree–Fock": 3}, "next_configuration_eV": 0.52, "starts_tried": 13}, {"distance_Å": 1.2, "screening": 0.00275, "electrons": "40 σ, 45 π, 20 δ, 4 φ", "spin": 1, "S²": 0.77, "highest_filled_level_eV": -3.84, "dipole_D": 0.03, "spin_in_other_methods": {"Hartree–Fock": 3}, "next_configuration_eV": 0.33, "starts_tried": 19}, {"distance_Å": 1.3, "screening": 0.00191, "electrons": "41 σ, 44 π, 20 δ, 4 φ", "spin": 1, "S²": 0.76, "highest_filled_level_eV": -3.59, "dipole_D": 0.86, "next_configuration_eV": 0.28, "starts_tried": 17}, {"distance_Å": 1.4, "screening": 0.0013, "electrons": "41 σ, 44 π, 20 δ, 4 φ", "spin": 1, "S²": 0.76, "highest_filled_level_eV": -3.75, "dipole_D": 0.76, "next_configuration_eV": 0.71, "starts_tried": 14}, {"distance_Å": 1.5, "screening": 0.000877, "electrons": "41 σ, 44 π, 20 δ, 4 φ", "spin": 1, "S²": 0.76, "highest_filled_level_eV": -3.89, "dipole_D": 0.72, "starts_tried": 12}, {"distance_Å": 1.6, "screening": 0.000578, "electrons": "41 σ, 44 π, 20 δ, 4 φ", "spin": 1, "S²": 0.76, "highest_filled_level_eV": -4.02, "dipole_D": 0.69, "starts_tried": 10}, {"distance_Å": 1.8, "screening": 0.000223, "electrons": "41 σ, 44 π, 20 δ, 4 φ", "spin": 1, "S²": 0.76, "highest_filled_level_eV": -4.23, "dipole_D": 0.64, "starts_tried": 9}, {"distance_Å": 2.0, "screening": 5.7e-05, "electrons": "41 σ, 44 π, 20 δ, 4 φ", "spin": 1, "S²": 0.76, "highest_filled_level_eV": -4.39, "dipole_D": 0.61, "starts_tried": 13}, {"distance_Å": 2.2, "screening": -1.52e-05, "electrons": "41 σ, 44 π, 20 δ, 4 φ", "spin": 1, "S²": 0.76, "highest_filled_level_eV": -4.51, "dipole_D": 0.61, "starts_tried": 13}, {"distance_Å": 2.4, "screening": -4.11e-05, "electrons": "41 σ, 44 π, 20 δ, 4 φ", "spin": 1, "S²": 0.76, "highest_filled_level_eV": -4.62, "dipole_D": 0.6, "starts_tried": 13}]}, "convergence_with_the_basis": [{"distance_Å": 0.5, "r²SCAN_eV": {"double_zeta": 2864.6, "triple_zeta": 2818.2, "quadruple_zeta": 2813.7}, "triple_over_quadruple_in_%": 0.2}, {"distance_Å": 0.9, "r²SCAN_eV": {"double_zeta": 301.2, "triple_zeta": 295.7, "quadruple_zeta": 294.5}, "triple_over_quadruple_in_%": 0.4}, {"distance_Å": 1.4, "r²SCAN_eV": {"double_zeta": 31.56, "triple_zeta": 31.08, "quadruple_zeta": 30.98}, "triple_over_quadruple_in_%": 0.3}, {"distance_Å": 1.8, "r²SCAN_eV": {"double_zeta": 4.268, "triple_zeta": 4.148, "quadruple_zeta": 4.125}, "triple_over_quadruple_in_%": 0.6}], "against_VASP": {"about": "How close VASP's PAW files can come. These are other runs than those above: r²SCAN without spin and with Fermi smearing of 0.3 eV, for the pair and its atoms, so that both codes treat spin and occupations alike. The values are free energies. VASP had its PBE-made files, a cubic box of 11 Å and the stated cutoff. Its error is against PySCF with all electrons, and includes those of its frozen cores, its overlapping spheres, its cutoff and its box, and that of PySCF's basis. The box's reached 3.5% in tests with Cs, at 3 eV. VASP's error is given as a percentage only where the all-electron repulsion is over 3 eV. A null is a run that didn't converge or finish, as VASP's may not where its spheres overlap far.", "values": [{"distance_Å": 1.0, "all_electrons_eV": 186.3, "VASP_eV": {"Cu and Hg at 400 eV": 137.4, "Cu_pv and Hg at 400 eV": 196.3, "Cu_sv_GW and Hg_sv_GW at 900 eV": 222.3}, "error_in_%": {"Cu and Hg at 400 eV": -26.3, "Cu_pv and Hg at 400 eV": 5.4, "Cu_sv_GW and Hg_sv_GW at 900 eV": 19.3}}, {"distance_Å": 1.1, "all_electrons_eV": 119.1, "VASP_eV": {"Cu and Hg at 400 eV": 88.13, "Cu_pv and Hg at 400 eV": 121.6, "Cu_sv_GW and Hg_sv_GW at 900 eV": 134.1}, "error_in_%": {"Cu and Hg at 400 eV": -26.0, "Cu_pv and Hg at 400 eV": 2.1, "Cu_sv_GW and Hg_sv_GW at 900 eV": 12.6}}, {"distance_Å": 1.2, "all_electrons_eV": 76.34, "VASP_eV": {"Cu and Hg at 400 eV": 57.46, "Cu_pv and Hg at 400 eV": 76.05, "Cu_sv_GW and Hg_sv_GW at 900 eV": 81.98}, "error_in_%": {"Cu and Hg at 400 eV": -24.7, "Cu_pv and Hg at 400 eV": -0.4, "Cu_sv_GW and Hg_sv_GW at 900 eV": 7.4}}, {"distance_Å": 1.3, "all_electrons_eV": 48.82, "VASP_eV": {"Cu and Hg at 400 eV": 38.09, "Cu_pv and Hg at 400 eV": 48.26, "Cu_sv_GW and Hg_sv_GW at 900 eV": 50.66}, "error_in_%": {"Cu and Hg at 400 eV": -22.0, "Cu_pv and Hg at 400 eV": -1.2, "Cu_sv_GW and Hg_sv_GW at 900 eV": 3.8}}, {"distance_Å": 1.4, "all_electrons_eV": 31.06, "VASP_eV": {"Cu and Hg at 400 eV": 25.52, "Cu_pv and Hg at 400 eV": 30.95, "Cu_sv_GW and Hg_sv_GW at 900 eV": 31.62}, "error_in_%": {"Cu and Hg at 400 eV": -17.8, "Cu_pv and Hg at 400 eV": -0.4, "Cu_sv_GW and Hg_sv_GW at 900 eV": 1.8}}, {"distance_Å": 1.5, "all_electrons_eV": 19.58, "VASP_eV": {"Cu and Hg at 400 eV": 17.08, "Cu_pv and Hg at 400 eV": 19.9, "Cu_sv_GW and Hg_sv_GW at 900 eV": 19.8}, "error_in_%": {"Cu and Hg at 400 eV": -12.7, "Cu_pv and Hg at 400 eV": 1.6, "Cu_sv_GW and Hg_sv_GW at 900 eV": 1.1}}, {"distance_Å": 1.6, "all_electrons_eV": 12.13, "VASP_eV": {"Cu and Hg at 400 eV": 11.27, "Cu_pv and Hg at 400 eV": 12.62, "Cu_sv_GW and Hg_sv_GW at 900 eV": 12.26}, "error_in_%": {"Cu and Hg at 400 eV": -7.1, "Cu_pv and Hg at 400 eV": 4.1, "Cu_sv_GW and Hg_sv_GW at 900 eV": 1.1}}, {"distance_Å": 1.8, "all_electrons_eV": 4.209, "VASP_eV": {"Cu and Hg at 400 eV": 4.381, "Cu_pv and Hg at 400 eV": 4.569, "Cu_sv_GW and Hg_sv_GW at 900 eV": 4.258}, "error_in_%": {"Cu and Hg at 400 eV": 4.1, "Cu_pv and Hg at 400 eV": 8.6, "Cu_sv_GW and Hg_sv_GW at 900 eV": 1.2}}, {"distance_Å": 2.0, "all_electrons_eV": 0.993, "VASP_eV": {"Cu and Hg at 400 eV": 1.158, "Cu_pv and Hg at 400 eV": 1.157, "Cu_sv_GW and Hg_sv_GW at 900 eV": 1.016}}, {"distance_Å": 2.2, "all_electrons_eV": -0.213, "VASP_eV": {"Cu and Hg at 400 eV": -0.13, "Cu_pv and Hg at 400 eV": -0.135, "Cu_sv_GW and Hg_sv_GW at 900 eV": -0.194}}, {"distance_Å": 2.4, "all_electrons_eV": -0.579, "VASP_eV": {"Cu and Hg at 400 eV": -0.531, "Cu_pv and Hg at 400 eV": -0.53, "Cu_sv_GW and Hg_sv_GW at 900 eV": -0.559}}]}, "run_times": ["a free atom's levels in PySCF, in r²SCAN and then Hartree–Fock, to choose its frozen core, 2 runs (1 atoms): 3 to 8 s each on 16 vCPUs (AMD EPYC).", "all-electron runs of a free atom in PySCF: a search of its configurations in r²SCAN, and then LDA, PBE0, ωB97M-V, Hartree–Fock, MP2 and CCSD(T), 2 runs (1 atoms): 24 to 48 s each on 16 vCPUs (AMD EPYC, Intel Xeon).", "all-electron runs of the pair at each distance in PySCF: a search of its configurations in r²SCAN, and then LDA, PBE0, ωB97M-V, Hartree–Fock, MP2 and CCSD(T) (2 atoms): 4,199 s on 32 vCPUs (Intel Xeon).", "a search of the pair's configurations, in all-electron Hartree–Fock in PySCF (2 atoms): 2,181 s on 32 vCPUs (AMD EPYC).", "all-electron runs of a free atom in PySCF, from each high-spin filling of its s and d orbitals: r²SCAN, LDA, PBE0, ωB97M-V, Hartree–Fock, MP2 and CCSD(T) (1 atoms): 27 s on 16 vCPUs (AMD EPYC).", "all-electron r²SCAN single points without spin in PySCF, of the pair and its atoms (2 atoms): 322 s on 16 vCPUs (AMD EPYC)."]}